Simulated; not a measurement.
{"film": "amorphous In–Ga–Zn oxide (In:Ga:Zn = 2:1:3)", "defect": "one added H", "series": "Added H atoms in amorphous In–Ga–Zn oxide (In:Ga:Zn = 2:1:3), from site to site", "method": "Plane-wave PAW DFT in our DFT code, at the one k-point (¼, ¼, ¼) and at the film's own fixed lattice. r²SCAN found the structures, with the middle of a smooth cutoff at 330 eV in the searches and then at 540 eV. HSE06, DD-PBE0 and HISS are single points at those structures, at 510 eV. DD-PBE0 has 1/ε∞ = 0.26 of exact exchange, by the film's calculated ε∞, and HISS is a double range-separated hybrid. An even number of electrons was relaxed without spin, and then tested for a lower magnetic state in r²SCAN, but in the hybrids only at saddles with a narrow gap. \"HSE06, relaxed\" is no single point, but has each structure converged again in HSE06. At each charge DFT relaxed starting structures about the site, and for a full shell that stayed there a learned potential proposed more. The lowest form at the site was taken, which needn't be the lowest in the cell. Where hops were searched, it then settled, step by step, into any lower minimum that it reaches with its electrons kept, either over less than 0.2 eV or, if that minimum is no hop away, by a way no higher than its lowest hop. Values are for the settled form unless they say otherwise. H was searched throughout one sphere, of radius 3.5 Å about an O, so its forms lie at different places. At +1 it's a hydroxyl. At −1 it was searched as H⁻ on metal, and separately as a hydroxyl beside two electrons that metals trap within 4.2 Å of the H, and a level takes the lower of those in each method unless it says otherwise. That second search mostly began by drawing two metals together as the O between them made way. It had no learned potential, hops or settling, so how fast its form arises is unknown, and charge 0 wasn't started from it. A hop moves an O or H by over 1.5 Å to another site, or changes what an H is bonded to. It keeps any trapped electrons at every minimum and saddle on its way, and in r²SCAN has a barrier back of at least 0.15 eV. Its barrier is r²SCAN's highest saddle over the start, with no zero-point energy or correction for images. Where it has several, those within 0.1 eV of that one were tested too, and some lower ones, as where its prefactor is large. Its rate adds the waiting time over any of them that lengthens the wait by a quarter or more in some method. An untested one may still be the slowest. A rate is along that one way, and counts no time in any minimum but the start. A hop's end may fall further. A single hop may be undone, so these aren't the activation energies of diffusion. Climbing-image nudged elastic bands (NEBs) ran towards the likeliest neighbouring minima. A saddle was sought at each hump, and any that converged was relaxed down both sides, until saddles, or NEBs with no hump, joined the two ends, or a few rounds had run. The lowest hops found are given, with each sort of end in turn. Rates are from harmonic transition-state theory with quantum modes and no thermal expansion, times Skodje and Truhlar's tunnelling factor for a parabolic barrier. A prefactor is one saddle's rate divided by exp(−barrier/kT), so it includes the zero-point energy, which the barrier leaves out. Every method's rate has r²SCAN's prefactor, in which any other mode within 15 cm⁻¹ of zero counts as 15. The modes are the whole cell's, at the lower cutoff. Structures and charges are r²SCAN's. In, Ga and Zn count as bonded to O within 2.65, 2.35 and 2.5 Å, and to H within 2.45, 2.2 and 2.25. A bond to O is broken or made if it passes that by 0.15 Å on both sides. Coordinates are in Å from the O, the vacant site, the H or the middle of two H.", "film's_making": "The film is modelled by 7 cubic, periodic and stoichiometric cells of 162 atoms, with no surface and no hydrogen of their own. A learned potential cooled each from a melt, at 10 K/ps from 1,900 to 700 K, at no pressure. 3 more of this film's cells were dropped for beginning to crystallise. r²SCAN relaxed the cells to zero pressure, though a cube keeps a shear stress of about 1 GPa, and aged them: it put a vacancy (neutral, and +2) or a proton at each O, or a hydride beside each metal atom, relaxed, undid that and relaxed again, and kept any form that was over 0.04 eV lower with no O–O or metal–metal bond. A wider search can still find lower ones. A sputtered or ALD film isn't made so, and its structure may differ.", "known_errors": "At 34 sites r²SCAN's search was repeated with twice the effort and another seed. Of their 50 lowest barriers, 37 stayed within 0.05 eV. The rest moved by a median of 24%, and three several-fold, mostly as the defect began in another form. At the full cutoff and with opposite finite differences, 12 hops' r²SCAN prefactors moved by 0.08 of a decade (root mean square; 20%), but the harmonic approximation itself wasn't tested. Converged again in cells eight times as large, in r²SCAN at the lower cutoff, 61 barriers moved by 0.10 eV (root mean square; 12% of their mean), and most where the defect rearranges the film widely. Nine more had saddles whose filled level lay over r²SCAN's conduction edge or within 0.3 eV of it, and at least four of those ionised. Even with their electrons kept at the defect, the nine fell by 25% on average (17% in HSE06 at those structures), and two by over 75%. At the same structures, 31 r²SCAN barriers differed in VASP by 0.05 eV (root mean square; 6%). Against the RPA at the same structures, 36 barriers of defects with H were on average 12% lower in r²SCAN, and 7 to 8% in HSE06 and DD-PBE0, while HISS's scattered by 12%. For 24 of bare vacancies, the root mean square difference was 5% in HSE06 and DD-PBE0, 10% in r²SCAN and 14% in HISS. ", "lab_check": "We found no measurement of single hops in a film, or of H⁻'s, so only H⁺'s long-range diffusion was tested. For H⁺ in crystalline In₂O₃, HSE06's diffusivity at 450 °C was 6 times the measured one, within our bar of 30 times, but its activation energy was 44% (0.21 eV) too high, which misses our bar of 25%. In amorphous InGaZnO₄, HSE06's diffusivity (a geometric mean of eight cells) was off from four measured ones by a factor of 12 (from the logarithms' root mean square), within the bar of 30, being about 12 times too low at 100 °C and 19 times too high at 400. Its activation energy was 54% (0.44 eV) over the slope through those four, which misses the bar of 25%, and the other methods' were 46 to 68% over. The search was widened after the first comparison, in which HSE06 had a factor of 14 and 61%. The four are from one study, by way of a later paper's figure, of films rich in H whose ratio we took to be 1:1:1, and don't lie on one line: deuterium's slope up to 200 °C is 0.89 eV, and H's from 300 °C is 1.29. In crystalline ZnO, where we set no bar as measured slopes disagree, HSE06's diffusivity at 300 °C was about 85 times two measured ones, which traps may lower. Models of films' anneals and transistors' drift that were built on like calculations have missed their tests against measurements.", "cell": {"atoms": "In24 Ga12 Zn36 O90", "side_Å": 12.71, "film's_density_g/cm³": 6.06}, "site": "cell 5, site 73, an O that was chosen at random, apart from its cell's others", "charges": [{"charge": "+1", "start": {"hydrogen_is": "a hydroxyl", "hydrogen": [{"nearest_O_Å": 0.964, "next_O_Å": 2.39, "between_those_O_Å": 2.98, "nearest_O's_metals": "In at 2.16 Å (6 O), In at 2.22 Å (5 O), Zn at 2.28 Å (5 O)", "Bader_charge_e": 0.58}]}, "search": "20 relaxations at neighbouring places, 41 NEBs and 51 saddles", "hops": [{"hop": "the proton moves to another O", "saddles_on_the_way": 2, "H_moves_Å": [2.36], "film's_change": {"furthest_move": "Zn by 1.57 Å", "move_over_0.5_Å": "2 Zn and 2 O", "bonds_broken": "3 Zn–O", "bonds_made": "2 Zn–O"}, "saddle": {"its_unstable_mode_moves_most": "H", "hydrogen": [{"nearest_O_Å": 1.146, "next_O_Å": 1.32, "between_those_O_Å": 2.43, "nearest_O's_metals": "Ga at 1.97 Å (4 O), Zn at 2.00 Å (4 O), In at 2.17 Å (5 O)", "Bader_charge_e": 0.6}], "atoms_within_3.5_Å_of_the_moving_H_xyz": "H 0.00 0.00 0.00; O 0.51 -0.76 0.69; O -0.92 0.81 -0.49; In -1.35 -0.18 1.65; Zn 0.59 1.25 -1.81; Ga 1.95 0.07 1.73; Zn 0.48 -2.65 0.05; O 1.06 1.64 1.95; Zn -2.53 -0.89 -1.24; O 1.52 -0.27 -2.63; O -2.98 -0.95 0.62; O -1.29 -1.38 -2.70; In -2.10 2.60 0.15; O -1.88 1.77 2.19; Ga 0.47 -1.76 -2.88; Zn 1.62 2.96 0.64; O 1.81 2.67 -1.30", "imaginary_wavenumber_cm⁻¹": 728}, "end": {"hydrogen_is": "a hydroxyl", "hydrogen": [{"nearest_O_Å": 1.029, "next_O_Å": 1.55, "between_those_O_Å": 2.57, "nearest_O's_metals": "Ga at 1.97 Å (4 O), Zn at 1.98 Å (4 O), In at 2.22 Å (5 O)", "Bader_charge_e": 0.63}]}, "end_over_the_start_eV": {"r²SCAN": 0.46, "HSE06": 0.42, "DD-PBE0": 0.43, "HISS": 0.48, "HSE06, relaxed": 0.45}, "barrier_eV": {"r²SCAN": 0.76, "HSE06": 0.75, "DD-PBE0": 0.77, "HISS": 0.91, "HSE06, relaxed": 0.77}, "barrier's_range_across_methods": {"eV": 0.17, "percent_of_their_mean": 21}, "zero-point_change_eV": -0.13, "rates": {"100 °C": {"prefactor_THz": 1400.0, "log10_of_the_rate_per_second": {"r²SCAN": 4.9, "HSE06": 5.0, "DD-PBE0": 4.8, "HISS": 2.8, "HSE06, relaxed": 4.8}, "range_in_decades": 2.2, "H's_rate_over_D's": 2.8}, "250 °C": {"prefactor_THz": 540.0, "log10_of_the_rate_per_second": {"r²SCAN": 7.4, "HSE06": 7.5, "DD-PBE0": 7.4, "HISS": 5.9, "HSE06, relaxed": 7.4}, "range_in_decades": 1.6, "H's_rate_over_D's": 2.3}, "400 °C": {"prefactor_THz": 320.0, "log10_of_the_rate_per_second": {"r²SCAN": 8.8, "HSE06": 8.9, "DD-PBE0": 8.8, "HISS": 7.7, "HSE06, relaxed": 8.8}, "range_in_decades": 1.2, "H's_rate_over_D's": 2.0}}}, {"hop": "the proton moves to another O", "saddles_on_the_way": 3, "H_moves_Å": [2.93], "film's_change": {"furthest_move": "Zn by 1.61 Å", "move_over_0.5_Å": "3 Zn and 1 O", "bonds_broken": "3 Zn–O", "bonds_made": "2 Zn–O"}, "saddle": {"its_unstable_mode_moves_most": "H", "hydrogen": [{"nearest_O_Å": 1.116, "next_O_Å": 1.42, "between_those_O_Å": 2.52, "nearest_O's_metals": "Ga at 1.93 Å (4 O), Zn at 2.05 Å (4 O), Zn at 2.14 Å (4 O)", "Bader_charge_e": 0.61}], "atoms_within_3.5_Å_of_the_moving_H_xyz": "H 0.00 0.00 0.00; O -0.65 -0.43 -0.80; O 1.06 0.29 0.90; Zn -0.01 -2.17 0.27; Ga 0.78 -0.69 -2.08; O -0.38 2.57 -0.33; O 1.88 0.73 -1.79; In 0.17 2.07 1.74; O -0.54 -1.76 2.08; O 1.24 -2.25 -1.20; O -1.97 1.33 1.59; Zn -2.20 1.86 -0.35; Zn 2.88 0.41 -0.03; Ga 0.83 2.22 -1.72; Zn -2.12 -0.55 2.19; Zn -2.26 -1.04 -1.91; In 1.16 -0.79 2.87", "imaginary_wavenumber_cm⁻¹": 503}, "end": {"hydrogen_is": "a hydroxyl", "hydrogen": [{"nearest_O_Å": 0.973, "next_O_Å": 2.05, "between_those_O_Å": 2.98, "nearest_O's_metals": "Zn at 1.95 Å (4 O), Ga at 1.98 Å (4 O), Zn at 2.09 Å (5 O)", "Bader_charge_e": 0.6}]}, "end_over_the_start_eV": {"r²SCAN": 0.6, "HSE06": 0.64, "DD-PBE0": 0.65, "HISS": 0.83, "HSE06, relaxed": 0.68}, "barrier_eV": {"r²SCAN": 0.81, "HSE06": 0.81, "DD-PBE0": 0.83, "HISS": 0.98, "HSE06, relaxed": 0.86}, "barrier's_range_across_methods": {"eV": 0.16, "percent_of_their_mean": 19}, "zero-point_change_eV": -0.12, "rates": {"100 °C": {"prefactor_THz": 970.0, "log10_of_the_rate_per_second": {"r²SCAN": 4.0, "HSE06": 4.0, "DD-PBE0": 3.8, "HISS": 1.8, "HSE06, relaxed": 3.4}, "range_in_decades": 2.2, "H's_rate_over_D's": 3.0}, "250 °C": {"prefactor_THz": 350.0, "log10_of_the_rate_per_second": {"r²SCAN": 6.7, "HSE06": 6.7, "DD-PBE0": 6.6, "HISS": 5.1, "HSE06, relaxed": 6.3}, "range_in_decades": 1.6, "H's_rate_over_D's": 2.3}, "400 °C": {"prefactor_THz": 200.0, "log10_of_the_rate_per_second": {"r²SCAN": 8.2, "HSE06": 8.2, "DD-PBE0": 8.1, "HISS": 7.0, "HSE06, relaxed": 7.9}, "range_in_decades": 1.2, "H's_rate_over_D's": 2.0}}}, {"hop": "the proton moves to another O", "saddles_on_the_way": 2, "at_the_highest": "a rearrangement on the way", "H_moves_Å": [3.87], "film's_change": {"furthest_move": "Zn by 1.56 Å", "move_over_0.5_Å": "2 Zn and 2 O", "bonds_broken": "2 Zn–O", "bonds_made": "1 Ga–O and 2 Zn–O"}, "saddle": {"its_unstable_mode_moves_most": "H", "hydrogen": [{"nearest_O_Å": 0.976, "next_O_Å": 2.09, "between_those_O_Å": 2.99, "nearest_O's_metals": "Zn at 1.94 Å (4 O), In at 2.23 Å (6 O), Zn at 2.47 Å (5 O)", "Bader_charge_e": 0.55}], "atoms_within_3.5_Å_of_the_moving_H_xyz": "H 0.00 0.00 0.00; O 0.15 -0.93 0.25; O -1.16 1.73 -0.19; Zn -2.03 0.17 0.62; Zn 0.54 -1.40 -1.60; O 2.03 0.75 -0.72; In 2.07 -0.27 1.17; In 0.98 2.47 -0.06; O 1.24 1.56 1.94; O -0.19 0.04 -2.84; O -1.40 -0.25 2.49; Zn -1.25 1.87 -2.23; O -0.77 -2.92 -1.45; O -3.26 -0.88 -0.43; Zn -0.29 1.24 3.17", "imaginary_wavenumber_cm⁻¹": 55}, "end": {"hydrogen_is": "a hydroxyl", "hydrogen": [{"nearest_O_Å": 0.977, "next_O_Å": 1.81, "between_those_O_Å": 2.73, "nearest_O's_metals": "Zn at 1.96 Å (5 O), Zn at 2.16 Å (5 O), In at 2.18 Å (6 O)", "Bader_charge_e": 0.58}]}, "end_over_the_start_eV": {"r²SCAN": 0.61, "HSE06": 0.6, "DD-PBE0": 0.61, "HISS": 0.74, "HSE06, relaxed": 0.61}, "barrier_eV": {"r²SCAN": 1.01, "HSE06": 0.95, "DD-PBE0": 0.96, "HISS": 1.02}, "barrier's_range_across_methods": {"eV": 0.07, "percent_of_their_mean": 7}, "zero-point_change_eV": 0.01, "rates": {"100 °C": {"prefactor_THz": 2.2, "log10_of_the_rate_per_second": {"r²SCAN": -1.2, "HSE06": -0.5, "DD-PBE0": -0.6, "HISS": -1.5}, "range_in_decades": 1.0, "H's_rate_over_D's": 1.0}, "250 °C": {"prefactor_THz": 2.4, "log10_of_the_rate_per_second": {"r²SCAN": 2.7, "HSE06": 3.2, "DD-PBE0": 3.1, "HISS": 2.5}, "range_in_decades": 0.7, "H's_rate_over_D's": 1.0}, "400 °C": {"prefactor_THz": 2.4, "log10_of_the_rate_per_second": {"r²SCAN": 4.9, "HSE06": 5.2, "DD-PBE0": 5.2, "HISS": 4.7}, "range_in_decades": 0.5, "H's_rate_over_D's": 1.0}}, "notes": ["At the saddle, a run in relaxed HSE06 failed."]}]}, {"charge": "−1", "start": {"hydrogen_is": "H on metal", "hydrogen": [{"nearest_O_Å": 2.348, "its_metals": "Zn at 1.87 Å (4 O), In at 1.88 Å (5 O), Zn at 2.08 Å (4 O), Zn at 2.17 Å (4 O)", "Bader_charge_e": -0.47}]}, "search": "22 relaxations at neighbouring places, 20 NEBs and 23 saddles", "ionising": "It can give electrons to the conduction band, as it becomes a hydroxyl. In r²SCAN the lowest such way found has its top 0.71 eV over the start. That is only an upper bound, and has no rate, since the band lies well over its true edge at this k-point.", "hops": [{"hop": "H moves among the metals", "saddles_on_the_way": 1, "H_moves_Å": [3.39], "film's_change": {"furthest_move": "O by 0.63 Å", "move_over_0.5_Å": "1 O", "bonds_broken": "1 Zn–O", "bonds_made": "1 In–O"}, "saddle": {"its_unstable_mode_moves_most": "H", "hydrogen": [{"nearest_O_Å": 2.068, "its_metals": "Zn at 1.59 Å (3 O), Zn at 1.88 Å (4 O)", "Bader_charge_e": -0.36}], "atoms_within_3.5_Å_of_the_moving_H_xyz": "H 0.00 0.00 0.00; Zn -0.06 0.01 -1.59; Zn 1.72 0.67 0.32; O -0.81 -1.34 1.35; O 1.40 1.29 -1.48; In 0.61 -2.63 0.58; O 2.19 -1.24 1.15; Ga -2.56 -0.82 1.02; O -1.01 2.67 0.41; O -2.55 -1.02 -1.04; O 1.43 1.17 2.34; Zn 0.35 2.91 -0.88; O 0.58 -1.51 -2.60; O -1.11 0.72 -3.06; Zn -2.74 0.61 -1.98; In -0.31 2.53 2.32", "imaginary_wavenumber_cm⁻¹": 40}, "end": {"hydrogen_is": "H on metal", "hydrogen": [{"nearest_O_Å": 2.454, "its_metals": "Zn at 1.62 Å (3 O), Zn at 2.01 Å (4 O)", "Bader_charge_e": -0.43}]}, "end_over_the_start_eV": {"r²SCAN": 0.15, "HSE06": 0.16, "DD-PBE0": 0.16, "HISS": 0.13, "HSE06, relaxed": 0.16}, "barrier_eV": {"r²SCAN": 0.4, "HSE06": 0.42, "DD-PBE0": 0.42, "HISS": 0.33}, "barrier's_range_across_methods": {"eV": 0.09, "percent_of_their_mean": 23}, "zero-point_change_eV": 0.03, "rates": {"100 °C": {"prefactor_THz": 0.35, "log10_of_the_rate_per_second": {"r²SCAN": 6.2, "HSE06": 5.9, "DD-PBE0": 5.9, "HISS": 7.1}, "range_in_decades": 1.2, "H's_rate_over_D's": 1.1}, "250 °C": {"prefactor_THz": 0.42, "log10_of_the_rate_per_second": {"r²SCAN": 7.8, "HSE06": 7.6, "DD-PBE0": 7.6, "HISS": 8.4}, "range_in_decades": 0.9, "H's_rate_over_D's": 1.0}, "400 °C": {"prefactor_THz": 0.45, "log10_of_the_rate_per_second": {"r²SCAN": 8.7, "HSE06": 8.5, "DD-PBE0": 8.5, "HISS": 9.2}, "range_in_decades": 0.7, "H's_rate_over_D's": 1.0}}, "notes": ["At the saddle, a run in relaxed HSE06 failed."]}, {"hop": "H moves among the metals", "saddles_on_the_way": 2, "H_moves_Å": [2.0], "film's_change": {"furthest_move": "O by 1.67 Å", "move_over_0.5_Å": "5 O and 1 Zn", "bonds_broken": "1 In–O and 2 Zn–O", "bonds_made": "3 In–O"}, "saddle": {"its_unstable_mode_moves_most": "H", "hydrogen": [{"nearest_O_Å": 2.334, "its_metals": "Zn at 1.69 Å (3 O), Zn at 2.07 Å (4 O), Zn at 2.15 Å (4 O)", "Bader_charge_e": -0.47}], "atoms_within_3.5_Å_of_the_moving_H_xyz": "H 0.00 0.00 0.00; Zn 0.01 1.22 1.17; Zn 0.61 -1.58 -1.19; Zn -1.95 0.61 -0.67; O -1.24 -0.82 -1.80; O 0.76 -0.93 2.26; In -0.96 -2.00 1.34; O 2.41 -0.95 -0.42; O -1.73 1.92 0.70; O 1.93 1.67 1.40; In 2.60 -0.32 1.55; O 0.10 -3.09 -0.04; O -2.33 -0.57 1.98; Zn 0.94 2.54 -1.83; O 1.70 0.86 -2.77", "imaginary_wavenumber_cm⁻¹": 127}, "end": {"hydrogen_is": "H on metal", "hydrogen": [{"nearest_O_Å": 2.549, "its_metals": "Zn at 1.69 Å (4 O), Zn at 1.83 Å (4 O), Zn at 1.98 Å (3 O)", "Bader_charge_e": -0.48}]}, "end_over_the_start_eV": {"r²SCAN": -0.31, "HSE06": -0.29, "DD-PBE0": -0.29, "HISS": -0.3, "HSE06, relaxed": -0.26}, "barrier_eV": {"r²SCAN": 0.41, "HSE06": 0.47, "DD-PBE0": 0.48, "HISS": 0.56, "HSE06, relaxed": 0.48}, "barrier's_range_across_methods": {"eV": 0.15, "percent_of_their_mean": 31}, "zero-point_change_eV": -0.06, "other_saddles_that_slow_it": [{"over_r²SCAN's_highest_eV": {"r²SCAN": 0.0, "HSE06": -0.02, "DD-PBE0": -0.03, "HISS": -0.06}, "imaginary_wavenumber_cm⁻¹": 92, "zero-point_change_eV": -0.03, "prefactor_THz": {"100 °C": 19.0, "250 °C": 17.0, "400 °C": 16.0}}], "rates": {"100 °C": {"prefactor_THz": 110.0, "log10_of_the_rate_per_second": {"r²SCAN": 7.7, "HSE06": 7.1, "DD-PBE0": 7.0, "HISS": 6.3, "HSE06, relaxed": 6.9}, "range_in_decades": 1.5, "H's_rate_over_D's": 1.1}, "250 °C": {"prefactor_THz": 87.0, "log10_of_the_rate_per_second": {"r²SCAN": 9.2, "HSE06": 8.8, "DD-PBE0": 8.7, "HISS": 8.2, "HSE06, relaxed": 8.7}, "range_in_decades": 1.0, "H's_rate_over_D's": 1.1}, "400 °C": {"prefactor_THz": 77.0, "log10_of_the_rate_per_second": {"r²SCAN": 10.1, "HSE06": 9.7, "DD-PBE0": 9.7, "HISS": 9.3, "HSE06, relaxed": 9.6}, "range_in_decades": 0.8, "H's_rate_over_D's": 1.1}}, "notes": ["Its rates, and H's over D's (in r²SCAN), count the other saddle given too, while the barrier and the prefactor beside them are those of r²SCAN's highest alone. A height over it is from single points at both saddles, as the search left them, with spin tested only at a narrow gap. Relaxed HSE06 takes HSE06's."]}]}], "note_on_the_runs": "A run of rough relaxations has up to four, with the time of all and the steps of the longest.", "run_times": ["rough r²SCAN relaxations of a search, in our DFT code, 11 runs (163 atoms): 112 to 359 s each on 8 vCPUs (AMD EPYC).", "rough r²SCAN bands, with their saddles and descents, in our DFT code, 61 runs (163 atoms): 72 to 1,862 s each on 8 vCPUs (AMD EPYC, Intel Xeon).", "r²SCAN saddle search and single point, in our DFT code, 6 runs (163 atoms): 218 to 701 s each on 8 vCPUs (AMD EPYC, Intel Xeon).", "single points in HSE06, DD-PBE0, HISS, with the search for lower states, in our DFT code, 10 runs (163 atoms): 41 to 58 s each on one H100.", "HSE06 saddle search and single point, in our DFT code, 3 runs (163 atoms): 31 to 46 s each on one H100.", "r²SCAN relaxation and single point, in our DFT code, 5 runs (163 atoms): 147 to 377 s each on 8 vCPUs (AMD EPYC, Intel Xeon).", "HSE06 relaxation and single point, in our DFT code, 5 runs (163 atoms): 23 to 30 s each on one H100.", "the whole cell's rough r²SCAN force constants, by finite differences, in our DFT code, 8 runs (163 atoms): 188 to 226 s each on one H100.", "single points in r²SCAN, HSE06, DD-PBE0, HISS, with the search for lower states, in our DFT code, 2 runs (163 atoms): 39 to 59 s each on one H100."]}